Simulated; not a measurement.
{"formula": "FeAl2Se4", "space_group": "I-4", "property": "magnetic ordering temperature, exchange couplings and magnons", "method": {"name": "r²SCAN fit to collinear orders' energies, with a classical Monte Carlo", "program": "The DFT code and UppASD 6.0.2", "known_error": "On insulators in our tests, it came within a quarter of the measured ordering temperature for 8 of 17, and was mostly too high."}, "notes": ["These values belong to the calculated collinear order, which may well not be the real one, and another order would have others.", "The couplings are from the energies of collinear orders, with the relaxed crystal held. 12 runs were made, in cells of up to 28 atoms. The k-meshes have 30 to 75 points.", "The Curie–Weiss temperature is much rougher than an ordering temperature, and can have the wrong sign where couplings compete.", "A coupling's neighbours are the number of such pairs that an atom of its first site has, on average.", "With the same couplings, quantum spins S would have mean-field and Curie–Weiss temperatures (S + 1)/S times as large as these classical ones.", "For Cr, Mn, Fe and Ni, r²SCAN's couplings are about 1.2 to 2.2 times too strong (judging by Alaei et al., arXiv:2504.15764). Classical spins order too low, which partly hides that in the temperature.", "The remaining notes are on the crystal's structure and ground state.", "r²SCAN can choose the wrong magnetic order, or give one to a crystal that really has none."], "caution": "Some of these results are doubtful; see the notes after them.", "structure": {"cell": {"a": 5.661, "c": 10.698}, "sites": [["Fe", "2a", 0, 0, 0], ["Al", "2b", 0, 0, 0.5], ["Al", "2c", 0, 0.5, 0.25], ["Se", "8g", 0.2414, 0.2479, 0.63]], "relaxed_in": "r²SCAN", "starting_structure": "a calculated one from the Alexandria database"}, "values": {"neel_temperature_K": null, "mean_field_temperature_K": null, "curie_weiss_temperature_K": -11, "model_keeps_the_order": null, "magnon_bandwidth_meV": null, "mean_spins_with_what_they_induce_μB": {"Fe": 4.0}, "chief_couplings": [{"pair": "Fe–Fe", "distance_Å": 5.66, "neighbours": 4, "spins": "half opposed", "J_meV": -0.41}, {"pair": "Fe–Fe", "distance_Å": 6.68, "neighbours": 8, "spins": "half opposed", "J_meV": 0.12}, {"pair": "Fe–Fe", "distance_Å": 8.01, "neighbours": 4, "spins": "opposed", "J_meV": -0.51}]}, "ground_state": {"method": "r²SCAN", "program": "dft", "energy_above_hull_meV_per_atom": 13, "magnetic_order": "antiferromagnetic"}, "notes_on_the_results": {"notes": ["They are fitted to E = −Σ J e·e over pairs of unit vectors, so a positive J favours parallel spins. There are 3 couplings, out to 8.0 Å, which take in those of longer bonds. The fit misses the energies by 0.09 meV per spin, where those energies span 3.4 meV per spin. So large a misfit could hide weak couplings that matter, so the results are rough.", "All of one atom's couplings add up to: Fe +2.05 meV. In such a sum each counts as positive where it favours this order. In the model, parallel spins lie 2.4 meV per spin above this order, with the structure held.", "Cooled in UppASD, the model ends in a spiral or canted state, 0.02 meV per spin below this order. That gain is 1.6% of the cooled state's energy. In that state the Fe–Fe pairs at 6.68 Å that are opposed in this order have a mean cosine of +0.11, and the Fe–Fe pairs at 6.68 Å that are parallel in this order have a mean cosine of 0.00. The gain is under twice what the fit misses its own energies by, so it doesn't show which state is really lower.", "In a classical Monte Carlo (UppASD) the cooled state orders at 3.9 K, against 8.0 K in mean field. Since that state isn't the collinear order that was calculated, neither of its temperatures is given as a value.", "The remaining notes are on the crystal's structure and ground state.", "Without a U, the gap in r²SCAN of a compound with moments on an open d shell can be several times too narrow."]}, "run_times": {"this_property": ["r²SCAN single point, 10 runs (spin-polarised): from 19 s (14 atoms, 60 k-points) to 2.1 min (28 atoms, 36 k-points) on 16 vCPUs (AMD EPYC), summing to 8.1 min.", "r²SCAN single point, 2 runs (14 atoms, 75 k-points, spin-polarised): 31 to 41 s each on 4 vCPUs (Intel Xeon).", "UppASD, classical Heisenberg Monte Carlo temperature scan with the model's ground state (2 spins and 16 couplings per cell, supercells of some thousands of spins): 37 s on 16 vCPUs (AMD EPYC).", "Together these used 2.4 vCPU-hours."]}}